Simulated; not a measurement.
{"formula": "LiFePO4", "space_group": "Pnma", "property": "band gap and magnetic moments under pressure", "method": {"name": "r²SCAN+U (U = 2.5 eV on Fe), from cells of slightly less and more volume with the shape and atoms relaxed, at 0 K", "program": "dft", "known_error": "In our tests of r²SCAN on nine mostly stiff crystals without moments, the gap's dE/d ln V was on average 1.0 eV from the measured one and its dE/dP 7 meV per GPa, though a soft crystal's error per GPa can be many times that, and those tests say nothing of a magnet's slopes."}, "notes": ["The remaining notes are on the crystal's structure and ground state.", "In our tests on oxides, the gap in r²SCAN with a U missed measured ones by 0.5 eV on average, and was about as often too wide as too narrow.", "r²SCAN+U can choose the wrong magnetic order, or give one to a crystal that really has none."], "caution": "Some of these results are doubtful; see the notes after them.", "values": {"gap_slope_with_pressure_meV_per_GPa": -1.7, "gap_slope_with_log_volume_eV": 0.17, "least_direct_gap_slope_with_log_volume_eV": 0.19, "log_moment_slope_with_log_volume": 0.04, "hydrostatic_bulk_modulus_GPa": 99.0}, "measured": ["The measured bulk modulus is 99 GPa, with its pressure derivative fixed at 4, at 300 K, by high-pressure x-ray diffraction, on a powder (Núñez Valdez et al., arXiv:1801.02953, 2018).", "A bulk modulus that is fitted to volumes under pressure depends on how fast the fit lets it rise with pressure, and can be off by several per cent. At room temperature it also tends to lie below its value at 0 K.", "Measured: bulk modulus 91.5 GPa (olivine, powder, equation of state).", "Measured: bulk modulus 106 GPa (olivine, powder, equation of state)."], "structure": {"cell": {"a": 10.318, "b": 6.01, "c": 4.688}, "sites": [["Li", "4a", 0, 0, 0], ["Fe", "4c", 0.2186, 0.25, 0.4717], ["P", "4c", 0.4063, 0.25, 0.9169], ["O", "4c", 0.044, 0.25, 0.7102], ["O", "4c", 0.4051, 0.25, 0.2419], ["O", "8d", 0.1651, 0.5462, 0.2844]], "relaxed_in": "r²SCAN+U (U = 2.5 eV on Fe)", "starting_structure": "a measured one from the Crystallography Open Database"}, "ground_state": {"method": "r²SCAN+U", "program": "dft", "energy_above_hull_meV_per_atom": 0, "band_gap_eV": 3.43, "magnetic_order": "antiferromagnetic"}, "notes_on_the_results": {"notes": ["With 2% less and more volume (steps of 0.02 in ln V), and the shape and atoms relaxed, in the same magnetic order, the pressure changes by +2.07 and −1.89 GPa, which is a bulk modulus of 99.0 GPa. Each 1% of volume changes a by 0.41%, b by 0.26% and c by 0.33%.", "The r²SCAN+U gap changes by −4 meV when squeezed and by +3 meV when stretched, so dE/d ln V is 0.17 eV and dE/dP is −1.7 meV per GPa.", "The least direct gap changes by −5 meV when squeezed and by +3 meV when stretched, so its dE/d ln V is 0.19 eV and its dE/dP is −1.9 meV per GPa.", "The integral of the spin density's size, which is 0.56 μB per atom, changes by −0.08% when squeezed and by +0.08% when stretched, so d ln m/d ln V is 0.04.", "A slope of under 1 eV in the volume is within the method's error, so even its sign is unsure."]}, "run_times": {"this_property": ["r²SCAN+U relaxation in a fixed cell, 6 runs (28 atoms, 120 k-points, spin-polarised): from 44 s (2 steps) to 2.1 min (6 steps) on 16 vCPUs (AMD EPYC), summing to 8.8 min.", "r²SCAN+U single point with band energies, 3 runs (28 atoms, 120 k-points, spin-polarised): from 45 s (bands at 50 k-points) to 78 s (bands at 72 k-points) on 16 vCPUs (AMD EPYC), summing to 2.9 min.", "Together these used 3.1 vCPU-hours."]}}